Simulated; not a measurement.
{"formula": "NiFeO3", "space_group": "R3", "property": "infrared spectrum", "method": {"name": "r²SCAN+U (U = 2.4 eV on Ni and 2.5 eV on Fe), from the harmonic vibrations at Γ and the Born charges, with those charges from Berry phases, and with the electronic permittivity in HSE06", "program": "dft", "known_error": "In our tests of r²SCAN on 200 measured infrared and Raman lines of 41 crystals, half of the frequencies were within 1.6% and nine in ten within 7%, soft ones worst, but no intensity was compared with a measurement; none of those tests was on a magnet."}, "notes": ["In our tests HSE06's electronic permittivity was 5% below the measured one in MnO, and 7 to 25% below PBEsol+U's in four oxides.", "By symmetry, the optical modes are 9A + 9E, seen in both Raman and infrared spectra.", "Only a few kinds of bond are examined in naming a mode's motion, so it may also stretch others.", "The lines are at their harmonic, transverse frequencies. Stability away from Γ wasn't calculated. Intensities are areas, averaged over directions and for a mole of the formula as it's written. A relative one has the largest as 100. Brackets give the direction of the field that is absorbed. Only the main shares of the kinetic energy are given.", "The remaining notes are on the crystal's structure and ground state.", "In our tests on oxides, the gap in r²SCAN with a U missed measured ones by 0.5 eV on average, and was about as often too wide as too narrow.", "r²SCAN+U can choose the wrong magnetic order, or give one to a crystal that really has none."], "caution": "Some of these results are doubtful; see the notes after them.", "values": {"infrared_active_lines": 18, "strongest_line_cm-1": 474, "its_intensity_km_per_mol": 949, "total_intensity_km_per_mol": 3478, "highest_polar_longitudinal_frequency_cm-1": 618, "lines": [{"frequency_cm-1": 183, "symmetry": "A (∥ c)", "relative_intensity": 0, "raman_active": true, "kinetic_energy": "Ni 56%, Fe 40%"}, {"frequency_cm-1": 232, "symmetry": "E (⊥ c)", "relative_intensity": 1, "raman_active": true, "kinetic_energy": "Ni 65%, Fe 28%"}, {"frequency_cm-1": 233, "symmetry": "A (∥ c)", "relative_intensity": 0, "raman_active": true, "kinetic_energy": "Fe 54%, Ni 43%"}, {"frequency_cm-1": 239, "symmetry": "E (⊥ c)", "relative_intensity": 3, "raman_active": true, "kinetic_energy": "Ni 75%, Fe 22%"}, {"frequency_cm-1": 293, "symmetry": "E (⊥ c)", "relative_intensity": 18, "raman_active": true, "kinetic_energy": "O 74%, Fe 23%"}, {"frequency_cm-1": 296, "symmetry": "A (∥ c)", "relative_intensity": 26, "raman_active": true, "kinetic_energy": "Ni 58%, O 33%"}, {"frequency_cm-1": 325, "symmetry": "E (⊥ c)", "relative_intensity": 26, "raman_active": true, "kinetic_energy": "O 57%, Fe 33%"}, {"frequency_cm-1": 347, "symmetry": "A (∥ c)", "relative_intensity": 1, "raman_active": true, "kinetic_energy": "O 67%, Fe 30%"}, {"frequency_cm-1": 363, "symmetry": "E (⊥ c)", "relative_intensity": 9, "raman_active": true, "kinetic_energy": "O 74%, Fe 23%"}, {"frequency_cm-1": 416, "symmetry": "A (∥ c)", "relative_intensity": 0, "raman_active": true, "kinetic_energy": "O 97%"}, {"frequency_cm-1": 429, "symmetry": "E (⊥ c)", "relative_intensity": 6, "raman_active": true, "kinetic_energy": "O 88%", "motion": "stretches Fe–O"}, {"frequency_cm-1": 467, "symmetry": "A (∥ c)", "relative_intensity": 1, "raman_active": true, "kinetic_energy": "O 97%", "motion": "stretches Fe–O"}, {"frequency_cm-1": 474, "symmetry": "E (⊥ c)", "relative_intensity": 100, "raman_active": true, "kinetic_energy": "O 88%", "motion": "stretches Fe–O"}, {"frequency_cm-1": 517, "symmetry": "E (⊥ c)", "relative_intensity": 97, "raman_active": true, "kinetic_energy": "O 85%", "motion": "stretches Fe–O"}, {"frequency_cm-1": 523, "symmetry": "A (∥ c)", "relative_intensity": 73, "raman_active": true, "kinetic_energy": "O 72%, Fe 28%", "motion": "stretches Fe–O"}, {"frequency_cm-1": 539, "symmetry": "A (∥ c)", "relative_intensity": 3, "raman_active": true, "kinetic_energy": "O 99%", "motion": "stretches Fe–O"}, {"frequency_cm-1": 611, "symmetry": "A (∥ c)", "relative_intensity": 0, "raman_active": true, "kinetic_energy": "O 99%", "motion": "stretches Fe–O"}, {"frequency_cm-1": 615, "symmetry": "E (⊥ c)", "relative_intensity": 1, "raman_active": true, "kinetic_energy": "O 93%", "motion": "stretches Fe–O"}]}, "structure": {"cell": {"a": 4.979, "c": 13.539}, "sites": [["Ni", "3a", 0, 0, 0], ["Ni", "3a", 0, 0, 0.2924], ["Fe", "3a", 0, 0, 0.5001], ["Fe", "3a", 0, 0, 0.7983], ["O", "9b", -0.002, 0.7036, 0.893], ["O", "9b", 0.0065, 0.367, 0.0662]], "relaxed_in": "r²SCAN+U (U = 2.4 eV on Ni and 2.5 eV on Fe)", "starting_structure": "a calculated one from the Materials Project"}, "ground_state": {"method": "r²SCAN+U", "program": "dft", "energy_above_hull_meV_per_atom": 93, "magnetic_order": "ferrimagnetic", "kind_of_order_is_decided_in_this_method": false}, "notes_on_the_results": {"notes": ["The second strongest line, at 517 cm⁻¹, is 97% as strong as the strongest, so a small error could make them change places.", "The Born charges, as means over directions and each element's atoms, are 1.97 for Ni, 3.74 for Fe and −1.90 for O. A line's dipole needn't follow from the mean Born charges, since their principal values run from 1.44 to 2.66 for Ni, from 1.86 to 4.97 for Fe and from −3.53 to −0.88 for O.", "The remaining notes are on the crystal's structure and ground state.", "The magnetic order is undecided, since the runs disagree on how the lowest states rank."]}, "run_times": {"this_property": ["r²SCAN+U finite-difference Γ-point phonons with their ground state (10 atoms, 432 k-points, spin-polarised): 6.1 min on 16 vCPUs (AMD EPYC).", "r²SCAN+U single point with Berry-phase polarisation, 21 runs (10 atoms, 8×8×8 k-mesh, spin-polarised): 15 to 48 s each on 16 vCPUs, summing to 11 min.", "HSE06 single point (10 atoms, 98 k-points, spin-polarised): 27 s on 16 vCPUs (AMD EPYC).", "HSE06 DFPT permittivity and Born charges with their ground state (10 atoms, 98 k-points, further k-points of its own for the field's response, spin-polarised): 3.9 min on 16 vCPUs (AMD EPYC).", "Together these used 5.6 vCPU-hours."]}}